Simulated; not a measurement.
{"formula": "RbScCr2O8", "space_group": "P-3m1", "property": "surface energy and band edges", "of": {"face": "(1 0 -1 2)", "termination": "O, with O at 0.69 Å and CrO2 at 1.21 Å beneath it as cut"}, "method": {"name": "r²SCAN on a slab, with HSE06 for the band edges that are marked so", "program": "dft", "known_error": "In our tests on ten faces, ionisation energies were on average 0.4 eV off in HSE06 and 0.8 in r²SCAN, and up to 1.1 and 1.7 too low (MgO), and seven faces' affinities 0.3 and 0.4 eV off on average, and up to 0.9 and 1.2; the surface energy is untested."}, "notes": ["The band edges are the crystal's own, and leave out the face's states in the gap.", "The cut isn't flat, but goes round some atoms.", "The cut breaks 11.7 Rb–O (3.04 to 3.24 Å) and 2.9 Sc–O (2.08 Å) bonds per nm², for the two new faces together.", "The slab is bare and stoichiometric. A learned potential (PET-OMat) chose its cut and starting positions, from which r²SCAN relaxed it, with its middle held. A reconstruction may have been missed.", "The remaining notes are on the crystal's structure and ground state.", "In a chromate or an alkali metal's vanadate, the gap in r²SCAN can be too wide, as four were by 15 to 23% in our tests."], "values": {"surface_energy_J_per_m2": 0.31, "ionisation_energy_eV": 7.93, "electron_affinity_eV": 5.29, "ionisation_energy_hse06_eV": 8.63, "electron_affinity_hse06_eV": 4.93, "gap_at_face_eV": 2.21, "filled_surface_states_above_valence_top_eV": 0.43, "tensile_surface_stress_averaged_over_directions_N_per_m": 0.3, "outer_atoms_move_out_from_slab_middle_A": {"O": -0.22}}, "structure": {"cell": {"a": 5.569, "c": 7.638}, "sites": [["Rb", "1a", 0, 0, 0], ["Sc", "1b", 0, 0, 0.5], ["Cr", "2d", "1/3", "2/3", 0.2643], ["O", "2d", "1/3", "2/3", 0.0555], ["O", "6i", 0.1713, 0.8287, 0.3342]], "relaxed_in": "r²SCAN", "starting_structure": "a calculated one from the Materials Cloud three-dimensional crystals database, as copied in the data set Massive Atomic Diversity", "slab": {"atoms": 72, "thickness_A": 18.0, "surface_cell": {"a": 5.57, "b": 12.3, "gamma": 90.0}}}, "ground_state": {"method": "r²SCAN", "program": "dft", "energy_above_hull_meV_per_atom": 0, "magnetic_order": "none"}, "run_times": {"this_property": ["The learned potential PET-OMat, first guess at the structure, which DFT may not use (12 atoms): 9 s on 4 vCPUs (AMD EPYC).", "The learned potential PET-OMat, screening and relaxations of candidate slabs, 3 runs (at most 128 atoms): from 87 s (1 face) to 12 min (12 faces) on 16 vCPUs, summing to 17 min.", "r²SCAN relaxation in a fixed cell, 6 runs (cell with vacuum): from 14 s (48 atoms, 6 k-points, 5 steps) to 69 s (72 atoms, 6 k-points, 8 steps) on 16 vCPUs, summing to 3.9 min.", "r²SCAN single point, 7 runs (cell with vacuum): from 13 s (48 atoms, 12 k-points) to 53 s (72 atoms, 8 k-points) on 16 vCPUs, summing to 3.3 min.", "r²SCAN single point, 5 runs: from 8 s (12 atoms, 60 k-points) to 39 s (48 atoms, 3 k-points, cell with vacuum) on 4 vCPUs, summing to 85 s.", "r²SCAN single point with band energies, 3 runs (cell with vacuum): from 48 s (72 atoms, 8 k-points, bands at 18 k-points) to 73 s (72 atoms, 12 k-points, bands at 18 k-points) on 16 vCPUs, summing to 3.0 min.", "r²SCAN single point with band energies, 2 runs (12 atoms, bands at 1 k-point): 4 s (48 k-points) and 4 s (36 k-points) on 4 vCPUs (AMD EPYC).", "HSE06 single point with band energies (12 atoms, 48 k-points, bands at 1 k-point): 23 s on 16 vCPUs (Intel Xeon).", "HSE06 single point, 3 runs (cell with vacuum): from 37 s (36 atoms, 6 k-points) to 2.3 min (48 atoms, 6 k-points) on 16 vCPUs, summing to 3.7 min.", "Together these used 8.3 vCPU-hours.", "These runs were for 3 cuts of its faces together."]}}